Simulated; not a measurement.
{"formula": "BaZr4S8", "space_group": "R-3m", "property": "orbital make-up of the electronic states", "method": {"name": "r²SCAN+rVV10, with Löwdin's projections of the states", "program": "our DFT code", "known_error": "In our tests on 61 crystals, our DFT code and VASP agreed within 0.05 eV on a centre and 1 point on a share nine times in ten, but another choice of orbitals often changes a share by 10 to 60% of itself, and typically moves a centre by 0.1 eV, or by 0.3 for an early metal's d and 0.7 for a metal's p."}, "notes": ["Our DFT code projects the states on free atoms' orbitals, made orthogonal by Löwdin's method, and our own script averages over energy, so counts and shares are approximate.", "A shell's centre is the mean energy of the middle 80% of its filled states, over all its element's atoms, and its marks are the means around their 10% and 90% points. Its count includes its share of the bonds, so a formally empty shell has one too.", "Energies are from the Fermi level, and states are counted down to −17 eV. A shell may have gaps between its marks, so its centre is a mean and needn't be a level. Weight in a distant band can pull a mark far out, and the centre too.", "Densities of states are of both spins, and are converged to about 5%, except beside narrow peaks and in dips. Those at the Fermi level are averaged over about 0.1 eV, so beside a steep edge they take in its tail.", "The rest of the states lies in shells that aren't named, such as most elements' outer s, or in no orbital, as between the atoms. Most metals' empty p shells aren't projected on, so their neighbours' counts and shares take in part of that weight.", "The empty d shell of Ba is projected on for the shares, and not for the counts.", "The d shell of Ba is wide enough to take in part of the neighbours' states, so its weight at the Fermi level can be too high.", "These states are calculated without spin–orbit coupling, which would split Ba 5p."], "structure": {"cell": {"a": 7.285, "c": 22.595}, "sites": [["Ba", "3a", 0, 0, 0], ["Zr", "3b", 0, 0, 0.5], ["Zr", "9d", 0.5, 0, 0.5], ["S", "6c", 0, 0, 0.232], ["S", "18h", 0.1652, 0.8348, 0.5667]], "relaxed_in": "r²SCAN+rVV10", "starting_structure": "a calculated one from the Alexandria database"}, "values": {"filled_shells": {"Ba 5p": {"electrons_per_atom": 6.0, "centre_eV": -13.94, "lower_mark_eV": -14.8, "upper_mark_eV": -13.0}, "Zr 4d": {"electrons_per_atom": 2.7, "centre_eV": null, "lower_mark_eV": null, "upper_mark_eV": -0.9}, "S 3p": {"electrons_per_atom": 4.7, "centre_eV": -3.98, "lower_mark_eV": -5.3, "upper_mark_eV": -2.6}}, "states_at_the_fermi_level_per_eV_per_atom": 0.37, "mean_states_per_eV_per_atom_in_ranges_from_the_fermi_level": {"−1.5 to 0 eV": 0.1, "−0.3 to 0 eV": 0.36, "0 to 0.3 eV": 0.4, "0 to 1.5 eV": 0.52}, "shares_at_the_fermi_level_percent": {"Zr 4d": 73, "S 3p": 17, "Ba 5d": 3, "the rest": 6}, "states_at_the_fermi_level_per_eV_per_atom_of_its_element": {"Ba 5d": 0.15, "Zr 4d": 0.87, "S 3p": 0.1}}, "ground_state": {"method": "r²SCAN+rVV10", "program": "our DFT code", "energy_above_hull_meV_per_atom": 22, "magnetic_order": "none"}, "notes_on_the_results": {"notes": ["Part of Zr 4d lies far down, among the s bands, which pull its lower mark down to −10.7 eV, and can pull its centre too, which comes out at −4.43 eV, so neither is given as a value.", "Within 1.5 eV of the Fermi level the density of states, per eV and atom and averaged over about 0.1 eV, is highest (0.75) at +0.55 eV. Unaveraged, it is under 0.002, as in a gap or a very light band, from about −1.79 to −0.64 eV."]}, "run_times": {"this_property": ["Our DFT code, r²SCAN+rVV10 single point with density of states, 2 runs (13 atoms, 6×6×6 k-mesh, 11×11×11 k-mesh for the density of states): 28 to 32 s each on 16 vCPUs (AMD EPYC).", "Of these, the runs added for the analysis of the shells (methods run: r²SCAN+rVV10) used 8.5 vCPU-minutes.", "Of these, the runs added for the analysis of the Fermi level (methods run: r²SCAN+rVV10) used 7.5 vCPU-minutes.", "A calculation may also rest on runs that weren't added for it."]}}